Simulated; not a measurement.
{"material": "amorphous Ta₄₃Zr₃₈Ti₁₉ oxide", "family": "optical oxide films and glasses", "design": {"base": "Ta", "second": "Zr", "second_percent": 38, "third": "Ti", "third_percent": 19, "fourth": null, "fourth_percent": 0}, "nominal_atomic_percent": {"O": 68.9, "Ta": 13.37, "Ti": 5.91, "Zr": 11.82}, "method": "One cell of this glass, which learned potentials quenched from the melt and DFT then relaxed. One cell's values scatter about the glass's. Springs kept the hot anions from pairing. So fast a quench leaves more disorder than a real glass has, and the composition may really crystallise or unmix. VASP then calculated the cells in r²SCAN+rVV10 at one k-point, without spin. A cell counts as relaxed if no force is over 0.15 eV/Å. A learned potential proposes how the ions follow a strain or a field, and directions in which it slides are pinned. That can leave one cell's modulus a fifth too high. The moduli are Voigt's averages, an upper bound. Neighbours are counted within 1.32 times the cation's usual distance to its three nearest anions, and their means are over the cations. The mean bond length averages each kind of bond's median. The formation energy is from the elements' crystals and molecules, whose runs had their own cutoff and k-meshes, with no correction. The electrons' responses are plain r²SCAN's. The spectrum is of independent electrons on a finer mesh, with the empty bands raised by HSE06's shift. Tauc's line is fitted where α is 30,000 to 200,000 per cm, and no gap is given where it ends well below the cells' lowest transitions. The index is at 633 nm, from ε∞ in a finite field, with that spectrum's dispersion.", "check_against_measurements": {"summary": "Against measurements on dense films and bulk glasses of oxides and oxynitrides, this method's mean error, and its root-mean-square error in a change, were: density 1% low and 5% (45 cases); Young's modulus 18% low and 21% (29 cases); index 1% high and 3% (34 cases); dielectric constant κ 3% low and 37% (76 cases); Tauc gap 13% low and 23% (31 cases, and 1 with no value). Over amorphous materials of all sorts, they were 1% high and 2% for 50 bond lengths, and 1% high and 13% for 53 coordination numbers. No formation energy or thermal conductivity was compared.", "properties": {"density": {"bar": "met", "least_change_taken_as_resolved": "12%"}, "Young's modulus": {"bar": "missed, with an error in a change of 21% (23% among films), against a bar of 11% and 64% for predicting no change", "least_change_taken_as_resolved": "26%"}, "refractive index": {"bar": "missed, with an error in a change of 4.1% among films, against a bar of 3.5% and 19% for predicting no change", "least_change_taken_as_resolved": "7%"}, "dielectric constant κ": {"bar": "missed, with an error in a change of 37% (45% among films), against a bar of 15% and 90% for predicting no change", "least_change_taken_as_resolved": "57%"}, "Tauc gap": {"bar": "missed, with an error in a change of 23%, against a bar of 9% and 39% for predicting no change", "least_change_taken_as_resolved": "26%"}, "mean bond length": {"bar": "missed, with an error in a change of 2.7% among films, against a bar of 2% and 22% for predicting no change", "least_change_taken_as_resolved": "4%"}, "mean coordination number": {"bar": "missed, with an error in a change of 13% (15% among films), against a bar of 10% and 69% for predicting no change", "least_change_taken_as_resolved": "17%"}}}, "known_limit": "In the comparison with measurements, five of nine films with much La or Zr had a calculated κ of 1.6 to 1.8 times the measured one, though two of LaLuO₃ had a third too little. So a rise in κ that comes from adding either may not be real.", "atoms_in_the_cell": {"O": 71, "Ta": 14, "Ti": 6, "Zr": 12}, "density_g_per_cm3": 6.507, "youngs_modulus_gpa": 102.411, "mean_coordination": 6.0, "mean_bond_length_angstrom": 2.024, "formation_energy_ev_per_atom": -3.306, "bulk_modulus_gpa": 114.439, "shear_modulus_gpa": 37.906, "failures": [], "structure_from_the_learned_potential": {"cubic_cell_side_angstrom": 10.903, "positions_angstrom": {"O": [[4.006, 7.485, 8.42], [6.784, 0.144, 3.097], [8.085, 2.104, 3.991], [8.632, 8.243, 0.667], [7.43, 5.868, 7.296], [5.214, 2.33, 10.628], [10.885, 0.495, 9.331], [5.57, 10.516, 10.407], [5.759, 2.65, 2.642], [2.148, 7.476, 10.68], [0.203, 2.772, 5.423], [3.781, 4.825, 7.909], [8.795, 5.188, 2.215], [9.542, 8.852, 6.739], [5.132, 9.963, 7.64], [1.841, 5.429, 1.601], [6.612, 8.358, 9.334], [2.623, 4.112, 4.157], [7.201, 3.673, 8.953], [8.881, 9.431, 9.236], [6.877, 4.125, 0.88], [8.663, 2.176, 1.655], [1.445, 1.872, 3.091], [1.925, 10.702, 4.086], [6.846, 4.551, 4.03], [8.983, 0.697, 6.139], [6.199, 8.9, 2.226], [8.609, 3.266, 6.582], [10.239, 0.312, 3.638], [0.595, 2.918, 0.822], [4.43, 9.763, 4.152], [1.269, 9.114, 2.262], [4.705, 2.019, 8.22], [2.412, 3.15, 6.649], [6.84, 1.209, 7.571], [8.656, 6.278, 4.797], [4.239, 0.35, 1.827], [10.477, 3.134, 8.283], [1.636, 6.249, 7.73], [2.541, 7.393, 5.629], [9.848, 4.589, 10.26], [8.219, 1.35, 9.796], [4.762, 5.101, 2.449], [3.05, 0.506, 6.713], [6.929, 8.155, 6.176], [8.528, 9.531, 4.218], [10.574, 6.821, 0.592], [0.5, 5.808, 5.521], [0.138, 7.05, 3.107], [9.922, 6.61, 7.699], [10.871, 4.117, 3.23], [7.856, 10.566, 0.884], [1.942, 0.42, 0.762], [10.201, 0.026, 1.212], [5.801, 2.943, 5.761], [6.119, 0.329, 5.389], [0.524, 8.806, 5.156], [6.788, 6.784, 0.937], [2.359, 1.722, 9.327], [4.349, 5.231, 10.654], [3.15, 10.126, 9.503], [0.511, 0.505, 6.487], [4.799, 8.207, 0.221], [3.101, 7.51, 2.621], [4.652, 5.362, 5.444], [1.897, 4.255, 9.556], [8.264, 6.34, 9.589], [3.925, 1.79, 4.404], [3.295, 3.035, 1.427], [1.153, 8.923, 7.898], [5.819, 7.301, 3.986]], "Ta": [[9.333, 10.859, 10.251], [8.696, 6.336, 0.516], [0.981, 0.115, 2.268], [6.816, 8.933, 0.45], [9.946, 10.069, 5.351], [1.583, 3.666, 2.284], [0.5, 7.543, 6.828], [4.923, 3.901, 0.88], [7.639, 3.616, 2.534], [8.578, 0.546, 2.548], [1.298, 7.256, 1.418], [7.37, 1.99, 5.828], [4.732, 8.956, 9.263], [10.253, 5.711, 4.023]], "Ti": [[3.17, 3.114, 8.266], [0.346, 3.452, 10.011], [4.952, 0.622, 6.884], [4.962, 0.627, 3.356], [10.232, 2.11, 6.724], [6.58, 2.078, 9.207]], "Zr": [[2.707, 5.357, 6.072], [2.926, 6.104, 9.386], [1.653, 10.868, 8.265], [5.04, 7.104, 2.054], [3.786, 0.768, 10.8], [6.47, 9.209, 4.417], [4.719, 3.752, 4.14], [8.107, 7.81, 7.928], [1.956, 1.637, 5.143], [6.7, 6.111, 5.442], [2.547, 8.759, 4.145], [8.853, 4.7, 8.352]]}}, "structure_relaxed_by_dft": {"cubic_cell_side_angstrom": 10.883, "positions_angstrom": {"O": [[3.995, 7.446, 8.403], [6.721, 0.169, 3.093], [8.071, 2.071, 4.0], [8.594, 8.227, 0.654], [7.418, 5.857, 7.284], [5.246, 2.345, 10.641], [10.862, 0.474, 9.324], [5.602, 10.508, 10.345], [5.808, 2.719, 2.579], [2.1, 7.508, 10.611], [0.2, 2.767, 5.391], [3.77, 4.792, 7.911], [8.788, 5.221, 2.273], [9.517, 8.85, 6.72], [5.121, 9.898, 7.593], [1.845, 5.418, 1.531], [6.58, 8.304, 9.323], [2.631, 4.101, 4.115], [7.165, 3.658, 8.931], [8.81, 9.443, 9.205], [6.948, 4.187, 0.862], [8.66, 2.16, 1.682], [1.453, 1.876, 3.076], [1.956, 10.68, 4.048], [6.881, 4.474, 4.109], [8.937, 0.712, 6.135], [6.205, 8.89, 2.23], [8.573, 3.274, 6.563], [10.252, 0.335, 3.656], [0.619, 2.895, 0.82], [4.408, 9.697, 4.137], [1.263, 9.1, 2.228], [4.671, 1.942, 8.291], [2.42, 3.144, 6.619], [6.821, 1.211, 7.564], [8.648, 6.315, 4.801], [4.255, 0.337, 1.776], [10.475, 3.133, 8.238], [1.635, 6.224, 7.727], [2.507, 7.363, 5.62], [9.82, 4.532, 10.244], [8.237, 1.381, 9.793], [4.809, 5.115, 2.464], [3.04, 0.522, 6.698], [6.926, 8.146, 6.168], [8.511, 9.606, 4.164], [10.516, 6.791, 0.612], [0.494, 5.772, 5.52], [0.199, 7.041, 3.131], [9.901, 6.591, 7.679], [10.87, 4.118, 3.216], [7.838, 10.565, 0.903], [1.958, 0.43, 0.745], [10.177, 0.021, 1.233], [5.702, 2.88, 5.798], [6.104, 0.302, 5.398], [0.521, 8.795, 5.148], [6.74, 6.784, 0.912], [2.297, 1.747, 9.316], [4.362, 5.279, 10.662], [3.162, 10.138, 9.468], [0.49, 0.493, 6.447], [4.763, 8.246, 0.235], [3.076, 7.479, 2.597], [4.639, 5.335, 5.436], [1.892, 4.243, 9.548], [8.258, 6.322, 9.564], [3.92, 1.783, 4.341], [3.333, 3.064, 1.425], [1.147, 8.904, 7.88], [5.818, 7.275, 3.981]], "Ta": [[9.306, 10.837, 10.256], [8.629, 6.305, 0.526], [0.987, 0.128, 2.25], [6.784, 8.953, 0.436], [9.947, 10.087, 5.365], [1.611, 3.672, 2.276], [0.499, 7.511, 6.809], [4.978, 3.929, 0.881], [7.66, 3.599, 2.538], [8.557, 0.515, 2.597], [1.281, 7.246, 1.385], [7.323, 1.995, 5.821], [4.714, 8.925, 9.234], [10.226, 5.709, 4.009]], "Ti": [[3.167, 3.087, 8.253], [0.354, 3.407, 9.992], [4.939, 0.599, 6.884], [4.899, 0.524, 3.358], [10.196, 2.124, 6.699], [6.576, 2.059, 9.219]], "Zr": [[2.698, 5.328, 6.074], [2.906, 6.083, 9.396], [1.64, 10.837, 8.249], [5.023, 7.119, 2.048], [3.788, 0.799, 10.758], [6.476, 9.174, 4.422], [4.725, 3.738, 4.116], [8.083, 7.804, 7.915], [1.957, 1.643, 5.112], [6.687, 6.08, 5.433], [2.492, 8.707, 4.12], [8.829, 4.69, 8.342]]}}, "run_times": ["melt and quench on the learned potential PET-MAD-S 1.6 (with VASP's single points, to correct its pressure), 6 runs (96 to 103 atoms): 5,026 to 6,071 s each on 4 vCPUs (AMD EPYC, Intel Xeon).", "r²SCAN+rVV10 relaxation in VASP, 6 runs (96 to 103 atoms): 363 to 1,959 s each on 16 vCPUs (AMD EPYC, Intel Xeon).", "r²SCAN response to a field in VASP, 4 runs (96 to 103 atoms): 1,404 to 3,561 s each on 16 vCPUs (AMD EPYC, Intel Xeon).", "r²SCAN+rVV10 force constants in VASP, 4 runs (96 to 103 atoms): 602 to 1,223 s each on 16 vCPUs (AMD EPYC, Intel Xeon).", "r²SCAN+rVV10 elastic constants in VASP, 6 runs (96 to 103 atoms): 1,070 to 2,890 s each on 16 vCPUs (AMD EPYC, Intel Xeon).", "HSE06 levels in VASP, 4 runs (96 to 103 atoms): 188 to 369 s each on 16 vCPUs (AMD EPYC, Intel Xeon).", "r²SCAN optical spectrum in VASP, 4 runs (96 to 103 atoms): 704 to 1,036 s each on 16 vCPUs (AMD EPYC, Intel Xeon)."]}